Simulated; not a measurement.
{"fragment": "SiCl2I", "formula": "SiCl2I", "face": "CoSi₂(110)", "about": "Part of a network of reactions for the thermal atomic layer deposition of CoSi2 on itself. The slab was cut from the crystal at rev-vdW-DF2's lattice (a = 5.349 Å), and is 7.6 Å thick, with its lowest 60% of atoms held and Co and Si outermost. In rev-vdW-DF2 its surface energy is 16% above that of the lowest face that was tried, (111), at chemical potentials midway between those of the film's equilibria with its two neighbouring solids. In rev-vdW-DF2's tests of this slab with Cl, CO and an adatom, a finer k-mesh than the energies' moved an energy of adsorption by up to 0.03 eV (1.8%), a wider cell (where the site was the same) by 0.02 eV (1.3%), and more held layers by 0.03 eV (1.8%), where the percentages are of those energies' mean size.", "method": "Plane-wave PAW DFT. rev-vdW-DF2 made the structures and vibrations, from starts that learned potentials proposed, and r²SCAN+rVV10, optB88-vdW and RPBE are single points on those structures. optB88-vdW is close kin to rev-vdW-DF2, so their agreement shows little, and RPBE has no dispersion, so it binds large fragments too weakly. A star marks what is adsorbed. Each fragment is alone in its cell on a clean face, where a film that grows is crowded and rough. Energies are electronic, with no zero-point energy unless they say so. The slab is Co30Si60, with its lowest 54 atoms held, in a cell of 1.21 nm² by 25 Å, with a dipole correction. Its k-mesh is 2×2 shifted for structures and 3×3 shifted for energies, which are extrapolated from a Gaussian smearing of 0.2 eV. Each energy had a search for lower electronic states. rev-vdW-DF2's also tested for a magnet, and the other methods have spin only where it found one. Free molecules and solids were relaxed in rev-vdW-DF2 too, in cells and meshes of their own, and each method has one cutoff for them and the slab. Atoms count as bonded within 1.22 times the sum of their covalent radii plus 0.1 Å, and hollows of different stacking aren't told apart. Wavenumbers are with the slab held still, so by the reduced mass the stretch of a bond to one of its atoms is too low, by up to about half where that atom is much the lighter.", "search": "The learned potential PET-MAD relaxed 112 starts, which were made by docking it at random sites. It then tried 64 changes to the lowest. Another learned potential relaxed 144 more starts. DFT relaxed 5 of the proposed structures.", "known_errors": ["Against 9 binding energies of H, O and small molecules on Ru, Rh and Ir, derived from measurements, the mean absolute error was 0.33 eV (29% of the mean size) in rev-vdW-DF2, 0.49 (43%) in r²SCAN+rVV10, 0.33 (29%) in optB88-vdW and 0.29 (25%) in RPBE. In rev-vdW-DF2, all of them were too strong. RPBE's error is mostly that of NH₃ and two alkanes, which it binds too weakly or not at all. In rev-vdW-DF2, 7 differences between them of over 0.2 eV (0.61 on average) were 25% off, and 100% had the right sign. So rev-vdW-DF2 missed our pass mark (0.2 eV and 25%, with differences under 50% off and 85% right in sign). Trends between faces are barely tested. No measured case had a halogen, a precursor or a large ligand, or was on Mo or a compound.", "A random 75 early fragments were searched again, about three times as hard and from another seed. In rev-vdW-DF2 that found a state over 0.1 eV lower (3% of a mean formation energy) in 6 of them, by at most 0.8 eV. The larger ones among them had had about 50 to 65 starts on PET-MAD, where later ones have 112."], "first_starts_that_became_something_else_on_PET-MAD": {"SiClI* + Cl*": 11, "SiCl2* + I*": 7, "2 Cl* + I* + Si*": 2, "SiI* + 2 Cl*": 1, "others": 1}, "formation_energy_eV": {"reaction": "2 HCl(g) + SiH4(g) + HI(g) → SiCl2I* + 3.5 H2(g)", "rev-vdW-DF2": -3.86, "r²SCAN+rVV10": -4.08, "optB88-vdW": -3.92, "RPBE": -2.66, "range": "1.42 eV, 39% of their mean size (0.22 eV without RPBE)", "signs": "agree"}, "in_rev-vdW-DF2": {"bonded": "Si to 1 Co; I to 1 Co", "bonds_to_the_slab_Å": {"Si2–Co(s)": [2.22], "I4–Co(s)": [2.63]}, "own_bonds_Å": {"Cl1–Si2": 2.08, "Si2–Cl3": 2.09, "Si2–I4": 2.75}, "bader_charge_e": -0.1, "bader_charges_e": {"Cl1": -0.73, "Si2": 1.63, "Cl3": -0.74, "I4": -0.27}, "work_function_eV": {"clean": 5.09, "with_it": 5.35}, "d_band_centre_of_the_bonded_atoms_when_clean_eV": -1.17, "largest_move_of_a_slab_atom_Å": 0.16, "wavenumbers_cm-1": "17 21 53 82 103 106 116 127 207 260 488 502", "structure_Å": "Cl1 0.00 0.00 3.54; Si2 1.23 1.08 2.24; Cl3 3.03 1.24 3.30; I4 0.25 3.61 2.66; Co(s) 1.25 0.64 0.07; Co(s) 0.02 4.15 0.09"}, "doubts": ["Some of these results are doubtful; see the notes after them."], "notes_on_the_results": {"doubts": ["In DFT 1 of its 5 starts didn't stay whole, and the lowest of those became SiCl2* + I*, so this minimum may be a high and short-lived one, whose energy is no guide to how strongly the face binds it."]}, "run_times": ["a search for a fragment's poses with the learned potential PET-MAD (94 atoms): 495 s on 16 vCPUs (AMD EPYC).", "relaxations with a learned potential, and not DFT (94 atoms): 25 s on one shared H100.", "rev-vdW-DF2 relaxation of a slab, 6 runs (90 to 94 atoms): 25 to 236 s each on 16 vCPUs (AMD EPYC, Intel Xeon).", "rev-vdW-DF2 single point on a slab, with a search for lower electronic states, 3 runs (90 to 94 atoms): 59 to 510 s each on 16 vCPUs (AMD EPYC, Intel Xeon).", "r²SCAN+rVV10 single point on a slab, with a search for lower electronic states, 2 runs (90 to 94 atoms): 132 to 304 s each on 16 vCPUs (AMD EPYC, Intel Xeon).", "optB88-vdW single point on a slab, with a search for lower electronic states, 2 runs (90 to 94 atoms): 144 to 154 s each on 16 vCPUs (Intel Xeon).", "RPBE single point on a slab, with a search for lower electronic states, 2 runs (90 to 94 atoms): 38 to 40 s each on 16 vCPUs (AMD EPYC).", "rev-vdW-DF2 force constants of an adsorbate by finite differences in the DFT code (94 atoms): 635 s on 16 vCPUs (Intel Xeon)."]}